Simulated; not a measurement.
{"formula": "Ga3AlSb4", "space_group": "P-43m", "property": "surface energy and band edges", "of": {"face": "(2 1 0)", "terminations": ["half a plane of Sb, with GaAl at 0.69 Å beneath it as cut", "half a plane of Sb, with 2 Ga at 0.69 Å beneath it as cut"]}, "method": {"name": "r²SCAN+rVV10 on a slab, with HSE06 for the band edges that are marked so", "program": "dft", "known_error": "In our tests on ten faces, ionisation energies were on average 0.4 eV off in HSE06 and 0.8 in r²SCAN, and up to 1.1 and 1.7 too low (MgO), and seven faces' affinities 0.3 and 0.4 eV off on average, and up to 0.9 and 1.2; the surface energy is untested."}, "notes": ["The band edges are the crystal's own, and leave out the face's states in the gap, which either side may hold.", "The cut leaves half of one plane on each side, and a face that ends in a whole plane can have very different values.", "The cut breaks 8.4 Ga–Sb (2.65 Å) and 1.2 Al–Sb (2.66 Å) bonds per nm², for the two new faces together.", "The slab's two sides differ, so its energy and stress are their means, and any pair of numbers is in the order of the terminations.", "The slab is bare and stoichiometric. A learned potential (PET-OMat) chose its cut and starting positions, from which r²SCAN+rVV10 relaxed it, with its middle held. A reconstruction may have been missed.", "The remaining notes are on the crystal's structure and ground state.", "Without spin–orbit coupling, a narrow gap in r²SCAN+rVV10 of a compound of Sb, Te, Hg or Tl can be too wide as well as too narrow.", "With spin–orbit coupling a gap in r²SCAN+rVV10 is usually too narrow, so it needn't be nearer the real one than the gap without."], "caution": "Some of these results are doubtful; see the notes after them.", "values": {"mean_surface_energy_J_per_m2": 0.86, "ionisation_energy_eV": [4.63, 4.62], "electron_affinity_eV": [3.9, 3.9], "ionisation_energy_hse06_eV": [4.74, 4.74], "electron_affinity_hse06_eV": [3.67, 3.68], "empty_surface_states_below_conduction_bottom_eV": 0.12, "mean_tensile_surface_stress_averaged_over_directions_N_per_m": 1.3, "outer_atoms_move_out_from_slab_middle_A": [{"Sb": -0.16}, {"Sb": -0.16}]}, "structure": {"cell": {"a": 6.119}, "sites": [["Ga", "3c", 0, 0.5, 0.5], ["Al", "1a", 0, 0, 0], ["Sb", "4e", 0.2507, 0.2507, 0.2507]], "relaxed_in": "r²SCAN+rVV10", "starting_structure": "an ordered model of a disordered alloy, made by putting other elements into a structure from the Materials Project or the Crystallography Open Database and relaxing it with the learned potential PET-OMat", "slab": {"atoms": 48, "thickness_A": 16.4, "surface_cell": {"a": 6.12, "b": 13.68, "gamma": 90.0}}}, "ground_state": {"method": "r²SCAN+rVV10", "program": "dft", "energy_above_hull_meV_per_atom": 2, "magnetic_order": "none"}, "notes_on_the_results": {"notes": ["Relaxing moves Ga atoms by up to 1.7 Å, so the values are of a face that has rearranged, and may no longer end as it was cut.", "The values leave out spin–orbit coupling, which takes the crystal's gap from 0.72 to 0.50 eV, and can move both band edges.", "Another cut of this face gives 0.86 J/m², as the mean of its two sides.", "Another cut of this face gives 0.95 J/m²."]}, "run_times": {"this_property": ["The learned potential PET-OMat, first guess at the structure, which DFT may not use (8 atoms): 7 s on 4 vCPUs (Intel Xeon).", "The learned potential PET-OMat, screening and relaxations of candidate slabs, 3 runs (at most 128 atoms): from 81 s (1 face) to 2.8 min (9 faces) on 16 vCPUs, summing to 5.5 min.", "r²SCAN+rVV10 single point, 19 runs: from 14 s (32 atoms, 6 k-points, cell with vacuum) to 2.5 min (48 atoms, 36 k-points, cell with vacuum) on 16 vCPUs (AMD EPYC), summing to 17 min.", "r²SCAN+rVV10 single point, 6 runs: from 11 s (8 atoms, 150 k-points) to 90 s (8 atoms, 864 k-points) on 4 vCPUs, summing to 3.4 min.", "r²SCAN+rVV10 relaxation in a fixed cell, 10 runs (cell with vacuum): from 12 s (32 atoms, 16 k-points, 2 steps) to 3.0 min (96 atoms, 4 k-points, 8 steps) on 16 vCPUs (AMD EPYC), summing to 11 min.", "r²SCAN+rVV10 single point with band energies, 5 runs (cell with vacuum): from 29 s (32 atoms, 25 k-points, bands at 11 k-points) to 3.5 min (96 atoms, 9 k-points, bands at 12 k-points) on 16 vCPUs (AMD EPYC), summing to 8.6 min.", "r²SCAN+rVV10 single point with band energies (8 atoms, 5×5×5 k-mesh, bands at 1 k-point): 6 s on 4 vCPUs (AMD EPYC).", "HSE06 single point with band energies (8 atoms, 5×5×5 k-mesh, bands at 2 k-points): 36 s on 16 vCPUs (AMD EPYC).", "HSE06 single point, 4 runs (cell with vacuum): from 3.4 min (24 atoms, 9 k-points) to 24 min (32 atoms, 6 k-points) on 16 vCPUs (AMD EPYC), summing to 55 min.", "HSE06 single point (64 atoms, 4 k-points, cell with vacuum): 2.3 h on 32 vCPUs (Intel Xeon).", "Together these used 101 vCPU-hours.", "These runs were for 5 cuts of its faces together."]}}